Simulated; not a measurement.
{"formula": "SrAg2SnSe2S2", "space_group": "C2", "property": "Mössbauer parameters", "of": {"nucleus": "119Sn"}, "method": {"name": "r²SCAN+rVV10", "program": "dft", "known_error": "In our tests its isomer shifts missed 27 measured ones by 0.12 mm/s on average, and its splittings were typically a quarter off, and too large for tin(II)."}, "notes": ["The parameters are for atoms at rest. Velocities are for the γ ray of 23.87 keV. The splitting has the sign of eQVzz, for the excited level's tabulated quadrupole moment Q of −132 mb (Stone, IAEA, INDC(NDS)-0833, 2021).", "The isomer shift is against CaSnO₃ or SnO₂, from the density at the nucleus by a straight line that is fitted to the measured shifts of 27 sites. How well it ranks similar crystals hasn't been tested.", "Spin–orbit coupling is left out, which can move the gradients at and beside Sn. In our tests it moved some heavy elements' by next to nothing, and Bi's in Bi₂Se₃ by over half.", "The remaining notes are on the crystal's structure and ground state.", "r²SCAN+rVV10 puts Cu's and Ag's filled d levels too high, so such a compound's gap is typically 0.6 to 1.1 eV too narrow, and can close."], "values": {"sites": {"Sn": {"isomer_shift_mm_per_s": 1.48, "quadrupole_splitting_mm_per_s": -0.15, "Vzz_1e21_V_per_m2": 1.81, "asymmetry": 0.1, "Vzz_axis": "at 77° to its shortest bond (to S)"}}}, "structure": {"cell": {"a": 10.554, "b": 7.187, "c": 7.034, "beta": 131.59}, "sites": [["Ag", "4c", 0.1876, 0, 0.1737], ["Sr", "2a", 0, 0.4975, 0], ["Sn", "2b", 0, 0.0155, 0.5], ["Se", "4c", 0.1779, 0.803, 0.4721], ["S", "4c", 0.1775, 0.2027, 0.8786]], "relaxed_in": "r²SCAN+rVV10", "starting_structure": "a calculated one from the Open Quantum Materials Database"}, "ground_state": {"method": "r²SCAN+rVV10", "program": "dft", "energy_above_hull_meV_per_atom": 25, "magnetic_order": "none"}, "notes_on_the_results": {"notes": ["By Löwdin's projections, Sn's valence shell holds 1.20 s and 2.04 p electrons, of which the p orbital along the axis of Vzz holds 0.69 electrons, and the two across it 0.67 each on average. These counts move charge from anions to cations, so they compare only between sites with like neighbours, and to about 0.03 electron. In our tests an imbalance of under 0.2 electron followed the gradient poorly. In a few test crystals an s electron was worth about +3.6 mm/s of shift, and a p electron −0.4."]}, "run_times": {"this_property": ["r²SCAN+rVV10 single point with electric field gradients (8 atoms, 192 k-points): 33 s on 4 vCPUs (AMD EPYC).", "r²SCAN+rVV10 single point (8 atoms, 192 k-points): 45 s on 4 vCPUs (AMD EPYC).", "Together these used 5.2 vCPU-minutes."]}}